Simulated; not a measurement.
{"film": "amorphous In–Ga oxide (In:Ga = 1:2)", "defect": "one added H", "series": "Added H atoms in amorphous In–Ga oxide (In:Ga = 1:2), from site to site", "method": "Plane-wave PAW DFT in our DFT code, at the one k-point (¼, ¼, ¼) and at the film's own fixed lattice. r²SCAN found the structures, with the middle of a smooth cutoff at 330 eV in the searches and then at 540 eV. HSE06, DD-PBE0 and HISS are single points at those structures, at 510 eV. DD-PBE0 has 1/ε∞ = 0.284 of exact exchange, by the film's calculated ε∞, and HISS is a double range-separated hybrid. An even number of electrons was relaxed without spin, and then tested for a lower magnetic state in r²SCAN, but in the hybrids only at saddles with a narrow gap. \"HSE06, relaxed\" is no single point, but has each structure converged again in HSE06. At each charge DFT relaxed starting structures about the site, and for a full shell that stayed there a learned potential proposed more. The lowest form at the site was taken, which needn't be the lowest in the cell. Where hops were searched, it then settled, step by step, into any lower minimum that it reaches with its electrons kept, either over less than 0.2 eV or, if that minimum is no hop away, by a way no higher than its lowest hop. Values are for the settled form unless they say otherwise. H was searched throughout one sphere, of radius 3.5 Å about an O, so its forms lie at different places. At +1 it's a hydroxyl. At −1 it was searched as H⁻ on metal, and separately as a hydroxyl beside two electrons that metals trap within 4.2 Å of the H, and a level takes the lower of those in each method unless it says otherwise. That second search mostly began by drawing two metals together as the O between them made way. It had no learned potential, hops or settling, so how fast its form arises is unknown, and charge 0 wasn't started from it. A formation energy has the Fermi level at the conduction edge, counts O from ½O₂ and H from ½H₂ at rest, and has Kumagai and Oba's correction for a charge's images. A level (q/q′) is the Fermi level at which those charges tie. Levels are counted from the same method's conduction edge in the perfect cell, with its atoms at rest, so a negative one is in the gap and a positive one in the band. That edge is at Γ, from a 2×2×2 mesh. Electrons that spread over more than a quarter of the atoms are the band's, and give no value. Atoms' shares and charges, lengths and harmonic wavenumbers are r²SCAN's. A free energy adds the ideal gas and three modes for each atom that comes or goes, and no other change in the film's vibrations or edges. To see whether the glass itself had relaxed, each full shell's form was undone, with any missing O put back in the best of up to 25 holes. A form one hop away wasn't, and may include such a gain. It's the end of one of the lowest few hops, and others may end lower. In, Ga and Zn count as bonded to O within 2.65, 2.35 and 2.5 Å, and to H within 2.45, 2.2 and 2.25. A bond to O is broken or made if it passes that by 0.15 Å on both sides. Coordinates are in Å from the O, the vacant site, the H or the middle of two H.", "film's_making": "The film is modelled by 8 cubic, periodic and stoichiometric cells of 180 atoms, with no surface and no hydrogen of their own. A learned potential cooled each from a melt, at 10 K/ps from 1,900 to 700 K, at no pressure. r²SCAN relaxed the cells to zero pressure, though a cube keeps a shear stress of about 1 GPa, and aged them: it put a vacancy (neutral, and +2) or a proton at each O, or a hydride beside each metal atom, relaxed, undid that and relaxed again, and kept any form that was over 0.04 eV lower with no O–O or metal–metal bond. A wider search can still find lower ones. A sputtered or ALD film isn't made so, and its structure may differ.", "known_errors": "At 34 sites r²SCAN's search was repeated with twice the effort and another seed. Of their 60 forms, 49 kept their energy within 0.05 eV. Seven came out lower, by up to 0.4 eV (about 30% of r²SCAN's gap), and four higher, by up to 0.75. Forms in five compositions were relaxed again in cells eight times as large, in r²SCAN at the lower cutoff and with no new search. Some bare vacancies then gave their electrons to the band, and fell by 0.4 to 1.5 eV (30% of r²SCAN's gap or more), so the small cell can hold forms that a film wouldn't. They were all three neutral ones whose filled level lay within 0.3 eV of the conduction edge, three of 13 from there to 0.7, and seven of nine at +1 within 0.6, but none of 13 deeper forms. With electrons kept at the defect, 39 levels moved by 0.05 eV (root mean square; 4% of that gap), and 81 formation energies by 0.06, but 20 others, in which more than five atoms move over 0.5 Å, by 0.18 (15%). At the same structures, 16 r²SCAN levels differed in VASP by 0.04 eV, and 40 formation energies by 0.07 (root mean squares; 3 and 5% of the gap). From each method's conduction edge, 29 levels lay on average 0.57 eV higher in r²SCAN than in the RPA with G₀W₀'s edge, and 0.40 higher in HSE06 (19 and 14% of G₀W₀'s gap). DD-PBE0's and HISS's differed from the RPA's by 2 and 5% of it (root mean squares), though their gaps are 17% wider. Those tests were made before the hydroxyl was searched at −1. With about twice the starts its energy stayed within 0.05 eV at 17 of 24 sites, fell at six, by up to 0.3 eV (about 25% of r²SCAN's gap), and rose at one, by 0.4. A site then also starts from the whole cell's other minima, which lowered about one in eight, by a median of 0.3 eV and up to 1.2. Others may be missed by as much. In cells eight times as large, 20 forms with two electrons trapped beside one H were relaxed again too. Five of the nine whose filled level lay over r²SCAN's conduction edge or within 0.3 eV of it gave them to the band, but none of 11 deeper ones. With their electrons kept, their levels moved by 0.05 eV (root mean square; 3% of r²SCAN's gap). With the hydroxyl, 13 r²SCAN levels differed in VASP by 0.02 eV (2% of the gap), and 11 lay on average 0.57 eV over the RPA's, HSE06's 0.36 over, DD-PBE0's 0.04 under and HISS's 0.06 over (19, 12, 1 and 2% of G₀W₀'s gap). The correction for images puts its whole charge at the H, which by a model of two point charges lowers its level by about 0.02 eV.", "lab_check": "We found no measured thermodynamic level or formation energy of this defect in an amorphous film, so those and their trends with composition are unchecked. r²SCAN and HSE06 make H a shallow donor in crystalline ZnO, In₂O₃ and β-Ga₂O₃, as H or muonium is observed to be, while DD-PBE0 and HISS put its (+1/−1) level 0.3 eV under β-Ga₂O₃'s conduction edge. In dense amorphous InGaZnO₄ each method makes the lowest H⁺ stabler than the lowest H⁻ up to the conduction edge, in all eight cells, and in HSE06 no neutral atom was stable at any of 58 sites, as measured carriers and muons imply. A hydroxyl beside two trapped electrons, which was searched after that check, is stabler than the cell's lowest H⁺ at the edge in one of them in DD-PBE0 and HISS, and in none in r²SCAN or HSE06. With no bar set, H⁻'s filled level there (at the 50 or so sites where it stood out from the valence band) was on average 27% shallower in HSE06 than a measured state that grows with H but may be OH's, and 3 to 6% deeper in HISS and DD-PBE0. Five of hydrogen's harmonic wavenumbers in crystalline ZnO and In₂O₃ were 5.3% from measured ones in r²SCAN (root mean square, with the stretches' anharmonicity taken out), which just misses our bar of 5%. HSE06's gap of amorphous InGaZnO₄ is 21% under measured ones, and DD-PBE0's and HISS's are 8 to 9% over.", "cell": {"atoms": "In24 Ga48 O108", "side_Å": 13.07, "film's_density_g/cm³": 5.82}, "site": "cell 6, site 169, an O that was chosen at random, apart from its cell's others", "cell's_gap_eV": {"r²SCAN": 1.98, "HSE06": 3.03, "DD-PBE0": 4.06, "HISS": 4.0, "HSE06, relaxed": 3.09}, "calculated_static_permittivity_in_the_correction": 12.8, "charges": [{"charge": "+1", "starting_structures": "60, of which 12 went to another place or bonding", "hydrogen_is": "a hydroxyl", "hydrogen": [{"nearest_O_Å": 0.973, "next_O_Å": 2.21, "between_those_O_Å": 3.02, "nearest_O's_metals": "Ga at 1.95 Å (5 O), Ga at 2.06 Å (5 O), In at 2.39 Å (6 O)", "Bader_charge_e": 0.6}], "from_the_chosen_site_Å": 2.48, "film's_change": {"furthest_move": "O by 0.28 Å"}, "atoms_within_3.5_Å_xyz": "H 0.00 0.00 0.00; O 0.22 0.74 0.59; O 0.74 -2.02 -0.53; Ga 2.20 0.18 0.80; Ga -1.37 1.86 0.44; O -2.33 0.34 -0.37; O 2.22 0.30 -1.06; O -1.19 -1.70 1.66; In -0.34 -0.11 2.75; O 1.60 -0.77 2.36; Ga -0.08 -2.01 -2.21; Ga 0.07 -2.85 1.00; O -1.88 1.25 2.21; In -3.12 -0.92 1.06", "H's_wavenumbers_cm⁻¹": [3638, 1050, 650], "formation_energy_eV": {"r²SCAN": -0.61, "HSE06": -0.42, "DD-PBE0": -0.01, "HISS": -0.09, "HSE06, relaxed": -0.39}, "of_which_the_images'_correction_in_r²SCAN_eV": 0.12, "to_add_for_a_free_energy_eV": {"for its H, against 0.05 bar of H₂": {"100 °C": 0.45}}}, {"charge": "0", "searched_without": "any start from the hydroxyl beside trapped electrons, which with one electron may be a form too, and the lowest", "starting_structures": "2, of which 1 gave electrons to the conduction band", "hydrogen_is": "H on metal", "hydrogen": [{"nearest_O_Å": 2.295, "its_metals": "Ga at 2.04 Å (4 O)", "Bader_charge_e": -0.01}], "from_the_chosen_site_Å": 2.46, "film's_change": {"furthest_move": "Ga by 0.08 Å"}, "formation_energy_eV": {"r²SCAN": 2.22, "HSE06": 2.39, "DD-PBE0": 2.39, "HISS": 2.41, "HSE06, relaxed": 2.39}}, {"charge": "−1", "searched_as": "H⁻ on metal", "starting_structures": "45, of which 13 went to another place or bonding and 13 gave electrons to the conduction band", "hydrogen_is": "H on metal", "hydrogen": [{"nearest_O_Å": 2.391, "its_metals": "Ga at 1.57 Å (3 O)", "Bader_charge_e": -0.45}], "from_the_chosen_site_Å": 2.32, "film's_change": {"furthest_move": "Ga by 1.16 Å", "move_over_0.5_Å": "1 Ga", "bonds_broken": "2 Ga–O"}, "atoms_within_3.5_Å_xyz": "H 0.00 0.00 0.00; Ga -0.71 0.69 1.22; Ga 1.95 0.80 -0.72; O 2.26 -0.30 0.73; O -1.96 0.40 -1.51; O 0.84 -1.69 -1.71; Ga -0.08 -2.56 -0.42; O 0.93 1.12 -2.17; O -2.36 -0.24 1.26; O 0.37 0.41 2.66; O -1.41 2.34 0.61; In -0.46 -0.33 -2.76; O 1.64 2.32 0.33; O 0.76 -2.63 1.23; Ga -2.93 -0.80 -0.41; O -1.93 -2.34 -0.74; Ga -2.08 2.19 -1.15; Ga 2.10 -0.34 2.59", "H's_wavenumbers_cm⁻¹": [1912, 902, 650], "highest_filled_Kohn–Sham_level_with_over_8%_on_H,_where_near_or_over_the_valence_edge_eV": {"r²SCAN": -1.56, "HSE06": -2.48, "DD-PBE0": -3.48, "HISS": -3.34, "HSE06, relaxed": -2.52}, "formation_energy_eV": {"r²SCAN": 1.35, "HSE06": 1.21, "DD-PBE0": 0.76, "HISS": 0.81, "HSE06, relaxed": 1.18}, "of_which_the_images'_correction_in_r²SCAN_eV": 0.1, "to_add_for_a_free_energy_eV": {"for its H, against 0.05 bar of H₂": {"100 °C": 0.33, "250 °C": 0.45}}}, {"charge": "−1", "searched_as": "a hydroxyl beside two trapped electrons", "starting_structures": "97, of which 38 gave electrons to the conduction band, 5 trapped their charge elsewhere in the film and 4 went to another place or bonding", "hydrogen_is": "a hydroxyl", "hydrogen": [{"nearest_O_Å": 0.981, "next_O_Å": 1.86, "between_those_O_Å": 2.78, "nearest_O's_metals": "Ga at 1.81 Å (4 O), Ga at 2.06 Å (4 O)", "Bader_charge_e": 0.63}], "trapped_electrons": {"of_the_highest_filled_level": "In with 4 O has 23% (and gains 0.71 e), Ga with 4 O has 13% (and gains 0.35 e)", "closest_of_those_metals": "In–Ga at 2.69 Å, against 3.13 in the perfect film"}, "from_the_chosen_site_Å": 2.56, "film's_change": {"furthest_move": "O by 1.18 Å", "move_over_0.5_Å": "1 O", "bonds_broken": "1 In–O"}, "atoms_within_3.5_Å_xyz": "H 0.00 0.00 0.00; O -0.22 -0.92 -0.27; O 0.38 1.36 1.21; Ga -0.26 -1.29 -2.05; Ga 0.38 -2.10 1.32; O -2.29 1.04 0.05; O 2.27 0.91 -0.62; O -0.98 -1.15 2.24; Ga 2.24 0.95 1.27; Ga -1.11 2.42 0.86; O 0.85 -0.34 -3.08; In -0.17 0.55 3.18; In -2.87 -0.22 1.58; Ga -2.87 0.44 -1.64; O -2.10 -1.11 -2.38; In 2.72 -2.03 -0.02", "H's_wavenumbers_cm⁻¹": [3401, 1072, 682], "trapped_electrons'_Kohn–Sham_level_eV": {"r²SCAN": -0.15, "HSE06": -0.69, "DD-PBE0": -1.58, "HISS": -1.18, "HSE06, relaxed": -0.82}, "formation_energy_eV": {"r²SCAN": 1.46, "HSE06": 1.24, "DD-PBE0": 0.85, "HISS": 1.11, "HSE06, relaxed": 1.2}, "of_which_the_images'_correction_in_r²SCAN_eV": 0.09, "to_add_for_a_free_energy_eV": {"for its H, against 0.05 bar of H₂": {"100 °C": 0.44}}, "relaxed_at_+1,_in_r²SCAN_at_the_lower_cutoff": {"over_the_form_given_at_+1_eV": 0.77, "film's_furthest_atom_from_its_first_place_Å": 0.32}}], "level_(+1/−1)_from_the_conduction_edge_eV": {"r²SCAN": 0.98, "HSE06": 0.82, "DD-PBE0": 0.38, "HISS": 0.45, "HSE06, relaxed": 0.78}, "that_level_with_each_form_at_−1_eV": {"searched as H⁻ on metal": {"r²SCAN": 0.98, "HSE06": 0.82, "DD-PBE0": 0.38, "HISS": 0.45, "HSE06, relaxed": 0.78}, "searched as a hydroxyl beside two trapped electrons": {"r²SCAN": 1.04, "HSE06": 0.83, "DD-PBE0": 0.43, "HISS": 0.6, "HSE06, relaxed": 0.8}}, "stable_charge_at_the_conduction_edge,_before_any_hop": {"r²SCAN": "+1", "HSE06": "+1", "DD-PBE0": "+1", "HISS": "+1", "HSE06, relaxed": "+1"}, "those_methods_agree_on_it": true, "notes": ["In the second form at −1, in r²SCAN, the highest filled level lies over the conduction edge or within 0.3 eV of it, so in a larger cell the band may take its electrons.", "In the second form at −1, a start whose charge was trapped further off, and so doesn't count as this defect's, lay 0.3 eV lower in the search."], "note_on_the_runs": "A run of rough relaxations has up to four, with the time of all and the steps of the longest.", "run_times": ["rough r²SCAN relaxations of a search, in our DFT code, 60 runs (180 to 181 atoms): 90 to 3,943 s each on 4 vCPUs (AMD EPYC, Intel Xeon).", "relaxations with a learned potential, and not DFT, 2 runs (181 atoms): 7 to 8 s each on one shared H100.", "r²SCAN relaxation and single point, in our DFT code, 5 runs (180 to 181 atoms): 217 to 973 s each on 8 vCPUs (AMD EPYC, Intel Xeon).", "single points in HSE06, DD-PBE0, HISS, with the search for lower states, in our DFT code, 3 runs (181 atoms): 45 to 83 s each on one H100.", "HSE06 relaxation and single point, in our DFT code, 5 runs (180 to 181 atoms): 25 to 52 s each on one H100.", "r²SCAN force constants by finite differences, in our DFT code, 3 runs (181 atoms): 167 to 640 s each on 8 vCPUs (AMD EPYC, Intel Xeon).", "the molecule H₂ in each method, in our DFT code (2 atoms): 43 s on one H200.", "single points in HSE06, DD-PBE0, HISS, with the search for lower states, in our DFT code, 2 runs (180 to 181 atoms): 798 to 1,153 s each on 16 vCPUs (AMD EPYC 9R45, Intel Xeon).", "single points in r²SCAN, HSE06, DD-PBE0, HISS, with the search for lower states, in our DFT code (180 atoms): 3,346 s on 32 vCPUs (AMD EPYC).", "single points in HSE06, with the search for lower states, in our DFT code (180 atoms): 42 s on one H100."]}